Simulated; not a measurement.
{"formula": "Mg3TeSe2", "space_group": "Cc", "property": "refractive index and optical absorption", "method": {"name": "r²SCAN+rVV10 by independent particles, moved to HSE06's gap, without excitons, local fields, phonons or spin–orbit coupling", "program": "dft", "known_error": "In our tests on 54 crystals with direct gaps over 1.2 eV, it missed the refractive index measured below the gap by 3% on average, while Abbe numbers were about a quarter too high, and absorption near the edge was often only half the measured."}, "notes": ["If p, d or f levels of Te form a band edge, spin–orbit coupling mixes them, which can shrink the spread between polarisations.", "The onsets share the error of HSE06's gap. In our tests on 150 semiconductors to which it gave 1 to 4 eV, HSE06 missed the measured gap by 0.3 eV on average, and was up to about 1 eV too narrow in ionic ones.", "The remaining notes are on the crystal's structure and ground state.", "The gap in r²SCAN+rVV10 is typically 20 to 30% too narrow, by our tests.", "With spin–orbit coupling a gap in r²SCAN+rVV10 is usually too narrow, so it needn't be nearer the real one than the gap without."], "caution": "Some of these results are doubtful; see the notes after them.", "structure": {"cell": {"a": 7.461, "b": 12.941, "c": 7.45, "beta": 109.3}, "sites": [["Mg", "4a", 0, 0.0824, 0], ["Mg", "4a", 0.0262, 0.2391, 0.5017], ["Mg", "4a", 0.031, 0.4056, 0.0221], ["Te", "4a", 0.3934, 0.086, 0.1306], ["Se", "4a", 0.3928, 0.2544, 0.6338], ["Se", "4a", 0.3947, 0.4175, 0.1331]], "relaxed_in": "r²SCAN+rVV10", "starting_structure": "a calculated one from the Alexandria database"}, "values": {"refractive_index_at_long_wavelengths": 2.17, "electronic_permittivity": 4.7, "refractive_index_at_589_nm": 2.27, "birefringence_at_long_wavelengths": 0.002, "birefringence_at_589_nm": 0.002, "abbe_number": 15, "onset_of_direct_absorption_at_1_per_μm_eV": 3.39, "onset_above_band_gap_eV": 0.15, "onset_of_direct_absorption_at_10_per_μm_eV": 4.43, "direct_absorption_at_589_nm_per_μm": 0, "efficiency_of_an_ideal_solar_cell_0.5_μm_thick_by_direct_absorption_percent": 1.9}, "ground_state": {"method": "r²SCAN+rVV10", "program": "dft", "energy_above_hull_meV_per_atom": 27, "magnetic_order": "none"}, "notes_on_the_results": {"notes": ["Every transition is moved up by 0.29 eV, which makes the least direct gap 3.26 eV, as in HSE06. That is also its band gap, to within 0.02 eV.", "The transition across r²SCAN+rVV10's least direct gap, at Γ, is allowed: its Kane energy 2|p|²/m is 3.2 eV, as a mean over polarisations.", "Some polarisation reaches 1 per μm at 3.29 eV, and at 3.45 eV all of them do, a spread of 0.16 eV.", "Up to 10 eV, the mean ε₂, smoothed, has peaks of 12 at 5.8 eV and 8.3 at 7.7 eV.", "Spin–orbit coupling, which is left out, narrows the least direct gap by 0.17 eV, and may move the onsets by as much."]}, "run_times": {"this_property": ["HSE06 single point with band energies (12 atoms, 3×3×3 k-mesh, bands at 2 k-points): 56 s on 16 vCPUs (AMD EPYC).", "r²SCAN+rVV10 single point with independent-particle optics, 2 runs (12 atoms, 60 k-points): 79 s (1 k-point for the optics, 26 empty bands) and 15 min (61 empty bands) on 4 vCPUs (Intel Xeon).", "Together these used 80 vCPU-minutes."]}}